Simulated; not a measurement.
{"formula": "Ba2Sn2Ge", "space_group": "C2/m", "property": "relaxed structure and formation energy", "method": {"name": "r²SCAN", "program": "dft", "known_error": "On alloys and other crystals with few anions or none in our tests, it missed measured formation enthalpies by 0.05 eV per atom and volumes by 1.5% on average. Its competing phases and elements may have used any of our builds. Put on one zero, their energies agreed within 0.13 meV per atom in nine of ten, but about one magnetic run in fifty ended in another state."}, "notes": ["A learned potential took the relaxation's first steps, and DFT finished it. No distortion of lower symmetry was looked for, except any that an order of spins or orbitals brings, so the crystal may be unstable against one.", "The values with spin–orbit coupling rest on a further run, with no atom moved. All the others leave it out.", "The hull is built from a list of measured and predicted phases of these elements, in the same method. Most of those were relaxed by a learned potential and then loosely by DFT, which in a few left the potential's cell as it was.", "The states at the Fermi level are averaged over about 0.1 eV.", "A label such as Ba1 counts that element's sites, in the structure's order.", "The formation energy is relative to bcc Ba, grey Sn and diamond Ge.", "Our list of phases has no other structure of this formula, so none was compared.", "r²SCAN puts grey tin, the reference for Sn, about 0.1 eV per atom too far below white tin, the metal (against the real difference in Mehl et al., arXiv:2010.07168). So a metal's formation energy can be about 0.1 eV too high for each Sn atom, as our fit to measured intermetallics also finds, with a wide scatter. That changes its energy above the hull only where elemental Sn is a competing phase."], "structure": {"cell": {"a": 12.808, "b": 5.184, "c": 11.587, "beta": 116.84}, "sites": [["Ba", "4i", 0.0069, 0, 0.165], ["Ba", "4i", 0.1818, 0, 0.6127], ["Sn", "4i", 0.3073, 0, 0.9429], ["Sn", "4i", 0.4755, 0, 0.6152], ["Ge", "4i", 0.2913, 0, 0.1732]], "relaxed_in": "r²SCAN", "before_relaxation": {"source": "a calculated one from the Alexandria database", "space_group": "C2/m", "cell": {"a": 12.814, "b": 5.066, "c": 11.786, "beta": 114.39}, "sites": [["Ba", "4i", 0.0078, 0, 0.167], ["Ba", "4i", 0.1852, 0, 0.6146], ["Sn", "4i", 0.3136, 0, 0.9461], ["Sn", "4i", 0.4705, 0, 0.6086], ["Ge", "4i", 0.296, 0, 0.1765]]}}, "values": {"formation_energy_eV_per_atom": -0.622, "energy_above_hull_meV_per_atom": 114, "cohesive_energy_eV_per_atom": 3.52, "band_gap_eV": 0.0, "states_at_fermi_level_per_eV_per_atom": 0.42, "unenhanced_sommerfeld_coefficient_mJ_per_K2_per_mol_of_atoms": 0.99, "density_g_per_cm3": 5.66, "volume_Å3_per_atom": 34.32, "magnetic_order": "none", "formation_energy_with_spin_orbit_eV_per_atom": -0.624, "band_gap_with_spin_orbit_eV": 0.0, "states_at_fermi_level_with_spin_orbit_per_eV_per_atom": 0.43, "dimensions_of_bonding": 3, "is_polar": false, "nearest_neighbours_Å": {"Sn–Ge": 2.77, "Ba–Sn": 3.42}, "neighbours": {"Ba1": "7 Sn at 3.57 to 4.08 Å, 4 Ge (1 at 3.60, 2 at 3.82 and 1 at 4.05 Å) and 1 Ba at 3.75 Å", "Ba2": "6 Sn at 3.42 to 3.75 Å, 2 Ge at 3.50 Å and 2 Ba at 4.19 and 4.25 Å", "Sn1": "3 Ge (1 at 2.77 and 2 at 2.93 Å), 6 Ba at 3.42 to 4.08 Å and 2 Sn at 3.52 Å", "Sn2": "1 Ge at 2.88 Å, 1 Sn at 3.00 Å (Ge–Sn–Sn 102°) and 7 Ba at 3.57 to 3.75 Å", "Ge": "4 Sn (1 at 2.77, 1 at 2.88 and 2 at 2.93 Å) and 5 Ba (2 at 3.50, 1 at 3.60 and 2 at 3.82 Å) [1 more Ba at 4.05 Å]"}, "lowest_mixture_of_other_formulas": [{"formula": "BaSn", "space_group": "Cmcm", "share_of_atoms": 0.4, "formation_energy_eV_per_atom": -0.846, "structure_is_from": "the Materials Project"}, {"formula": "BaGe2", "space_group": "Pnma", "share_of_atoms": 0.3, "formation_energy_eV_per_atom": -0.631, "structure_is_from": "the Materials Project"}, {"formula": "BaSn2", "space_group": "P-3m1", "share_of_atoms": 0.3, "formation_energy_eV_per_atom": -0.696, "structure_is_from": "the Materials Project"}], "energy_above_that_mixture_meV_per_atom": 114}, "notes_on_the_results": {"notes": ["No lower state came from starting with parallel or opposed spins."]}, "run_times": {"relaxation_and_ground_state": ["The learned potential PET-MAD, first guess at the structure, which DFT may not use (10 atoms): 12 s on 4 vCPUs (AMD EPYC).", "r²SCAN single point, 3 runs (10 atoms): from 15 s (120 k-points, light settings) to 25 s (30 k-points, spin-polarised) on 4 vCPUs (Intel Xeon), summing to 60 s.", "r²SCAN single point, 8 runs: from 8 s (10 atoms, 120 k-points, spin-polarised, light settings) to 20 s (20 atoms, 60 k-points, spin-polarised, light settings) on 16 vCPUs, summing to 1.9 min.", "r²SCAN relaxation, 2 runs (10 atoms): 17 s (120 k-points, 8 steps) and 31 s (288 k-points, 6 steps) on 16 vCPUs (AMD EPYC).", "r²SCAN single point with band energies (10 atoms, 144 k-points, bands at 218 k-points): 17 s on 16 vCPUs (AMD EPYC).", "r²SCAN single point with density of states (10 atoms, 64 k-points, 512-point k-mesh for the density of states): 13 s on 16 vCPUs (Intel Xeon).", "r²SCAN+SOC single point with density of states (10 atoms, 64 k-points, 512-point k-mesh for the density of states): 39 s on 16 vCPUs (AMD EPYC).", "Together these used 66 vCPU-minutes."]}}